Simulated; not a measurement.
{"formula": "VOF2", "space_group": "Cc", "property": "altermagnetism and spin splitting", "method": {"name": "r²SCAN+U (U = 1 eV on V)", "program": "dft", "known_error": "Its classing of a given order agreed with a second analysis for all 137 antiferromagnets in our tests, so it is as sure as the calculated order and structure."}, "notes": ["In the calculated order, spins are opposed in all of the V–V pairs at 3.62 Å and in none at 3.70 Å. The real crystal's pattern can be another.", "The remaining notes are on the crystal's structure and ground state.", "In our tests on five chlorides and bromides, the gap in r²SCAN with a U was up to 1.5 eV too narrow. We have tested no fluoride, whose gap may be several eV too narrow.", "r²SCAN+U can choose the wrong magnetic order, or give one to a crystal that really has none.", "A U can give moments to a compound with one d electron that really has none, as it does the metal SrVO₃, and VO₂, whose ions really pair."], "caution": "Some of these results are doubtful; see the notes after them.", "values": {"is_altermagnet": false, "largest_spin_moment_within_a_sphere_μB": 0.74, "best_other_order_less_best_altermagnet_meV_per_magnetic_atom": -0.2}, "structure": {"cell": {"a": 8.864, "b": 5.154, "c": 5.286, "beta": 123.59}, "sites": [["V", "4a", 0, 0.2402, 0], ["O", "4a", 0.2131, 0.1778, 0.2161], ["F", "4a", 0.0024, 0.4365, 0.6895], ["F", "4a", 0.4233, 0.4419, 0.732]], "relaxed_in": "r²SCAN+U (U = 1 eV on V)", "starting_structure": "a calculated one from the Materials Project"}, "ground_state": {"method": "r²SCAN+U", "program": "dft", "energy_above_hull_meV_per_atom": 30, "magnetic_order": "antiferromagnetic"}, "notes_on_the_results": {"notes": ["It isn't an altermagnet, since a translation takes one spin's atoms to the other's, which makes the two spins' bands the same at every k-point. Of the orders that were searched, the best altermagnet lies within 0.5 meV per V of it, which is too close to rank. That compares the best order of each sort on the structure and k-points of the search's rougher runs, and so leaves out what each gains by relaxing.", "The remaining notes are on the crystal's structure and ground state.", "The crystal lies 30 meV per atom above another structure of this formula, one from our own calculations in space group Cc too but with its atoms arranged differently."]}}